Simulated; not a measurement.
{"formula": "AuIn3O6", "space_group": "P-1", "property": "band gap under pressure", "method": {"name": "r²SCAN, from cells of slightly less and more volume with the shape and atoms relaxed, at 0 K", "program": "dft", "known_error": "In our tests of r²SCAN on nine mostly stiff crystals without moments, the gap's dE/d ln V was on average 1.0 eV from the measured one and its dE/dP 7 meV per GPa, though a soft crystal's error per GPa can be many times that."}, "notes": ["The slopes leave out spin–orbit coupling, which can change them.", "The remaining notes are on the crystal's structure and ground state.", "The gap of an oxide of Zn, Cd, In or tetravalent Sn in r²SCAN is often half the real one."], "values": {"gap_slope_with_pressure_meV_per_GPa": 36.4, "gap_slope_with_log_volume_eV": -6.06, "least_direct_gap_slope_with_log_volume_eV": -6.29, "hydrostatic_bulk_modulus_GPa": 166}, "structure": {"cell": {"a": 3.348, "b": 5.414, "c": 6.964, "alpha": 88.53, "beta": 78.33, "gamma": 89.06}, "sites": [["Au", "1a", 0, 0, 0], ["In", "1b", 0, 0, 0.5], ["In", "2i", 0.3833, 0.5277, 0.7626], ["O", "2i", 0.1162, 0.1949, 0.2223], ["O", "2i", 0.1775, 0.6717, 0.0938], ["O", "2i", 0.4715, 0.255, 0.5409]], "relaxed_in": "r²SCAN", "starting_structure": "a calculated one, made by putting other elements into a structure from the Materials Project or the Crystallography Open Database and relaxing it with the learned potential PET-OMat"}, "ground_state": {"method": "r²SCAN", "program": "dft", "energy_above_hull_meV_per_atom": 31, "band_gap_eV": 1.66, "band_gap_with_spin_orbit_eV": 1.64, "magnetic_order": "none"}, "notes_on_the_results": {"notes": ["With 2% less and more volume (steps of 0.02 in ln V), and the shape and atoms relaxed, the pressure changes by +3.50 and −3.16 GPa, which is a bulk modulus of 166 GPa. Each 1% of volume changes a by 0.38%, b by 0.21% and c by 0.37%, and the angles too.", "The r²SCAN gap changes by +122 meV when squeezed and by −120 meV when stretched, so dE/d ln V is −6.06 eV and dE/dP is 36.4 meV per GPa.", "The least direct gap changes by +127 meV when squeezed and by −125 meV when stretched, so its dE/d ln V is −6.29 eV and its dE/dP is 37.8 meV per GPa."]}, "run_times": {"this_property": ["r²SCAN relaxation in a fixed cell, 9 runs (10 atoms, 330 k-points): from 9 s (2 steps) to 31 s (4 steps) on 16 vCPUs, summing to 2.6 min.", "r²SCAN single point with band energies, 3 runs (10 atoms, 84 k-points): from 22 s (bands at 105 k-points) to 25 s (bands at 131 k-points) on 4 vCPUs (Intel Xeon), summing to 72 s.", "Together these used 47 vCPU-minutes."]}}